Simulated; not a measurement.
{"formula": "TlTeF5", "space_group": "Pnma", "property": "dielectric response", "method": {"name": "r²SCAN perturbation theory for the field, and r²SCAN+rVV10 finite displacements for the vibrations, at 0 K", "program": "dft", "known_error": "In our tests against measurements, in r²SCAN, electronic permittivities of main-group and closed-shell compounds were typically 4% too high (65 crystals), and static ones under 20 were 4% off (85, mostly measured at room temperature)."}, "notes": ["The indices and the reflectance, at normal incidence, hold well below the gap and above the vibrations, and the polarisability is by Clausius and Mossotti's relation. A single permittivity is a mean over directions, and the single index and the reflectance follow from the mean electronic permittivity. The principal indices are listed lowest first, and the birefringence is their spread.", "Tensors have x along a and y in the plane of a and b, and a Born tensor is that of the atom at its site's listed position, with a row for each direction of the field. An element's sites are numbered in the structure's order.", "The listed frequencies are harmonic, at Γ and transverse, with each degenerate set given once. Stability away from Γ wasn't calculated.", "The values leave out spin–orbit coupling.", "The remaining notes are on the crystal's structure and ground state.", "Without spin–orbit coupling, the gap in r²SCAN+rVV10 of a halide of Tl or Pb is typically about 10% too narrow.", "With spin–orbit coupling a gap in r²SCAN+rVV10 is usually too narrow, so it needn't be nearer the real one than the gap without."], "values": {"static_permittivity": 9.95, "electronic_permittivity": 2.79, "ionic_permittivity": 7.16, "refractive_index": 1.67, "principal_refractive_indices": [1.647, 1.651, 1.715], "birefringence": 0.067, "reflectance_below_the_gap": 0.063, "electronic_polarisability_Å3_per_formula_unit": 10.4, "static_permittivity_tensor": [[8.12, 0, 0], [0, 12.5, 0], [0, 0, 9.25]], "electronic_permittivity_tensor": [[2.71, 0, 0], [0, 2.94, 0], [0, 0, 2.73]], "born_charges_e": [{"site": "Tl", "mean": 1.77, "tensor": [[1.64, 0, -0.05], [0, 1.95, 0], [0.03, 0, 1.73]]}, {"site": "Te", "mean": 4.39, "tensor": [[4.08, 0, 0.59], [0, 5.0, 0], [0.33, 0, 4.1]]}, {"site": "F1", "mean": -1.1, "tensor": [[-1.24, 0, 0.4], [0, -0.96, 0], [0.45, 0, -1.08]]}, {"site": "F2", "mean": -1.31, "tensor": [[-1.27, -0.6, 0.3], [-0.72, -1.53, 0.35], [0.44, 0.46, -1.11]]}, {"site": "F3", "mean": -1.23, "tensor": [[-0.96, 0.35, 0.39], [0.19, -1.46, -0.85], [0.13, -0.7, -1.26]]}], "infrared_active_frequencies_cm-1": [27, 37, 52, 59, 64, 72, 79, 95, 104, 107, 111, 153, 157, 176, 223, 235, 248, 269, 276, 332, 333, 344, 417, 427, 460, 461, 476, 497, 583, 588], "permittivity_that_each_adds": [0.17, 0.12, 1.27, 2.34, 0.58, 0.0, 0.48, 0.12, 0.07, 0.05, 0.01, 0.04, 0.05, 0.04, 0.02, 0.0, 0.0, 0.2, 0.26, 0.26, 0.07, 0.01, 0.39, 0.19, 0.08, 0.17, 0.08, 0.04, 0.03, 0.01], "other_optical_frequencies_cm-1": [21, 24, 28, 34, 37, 44, 47, 51, 51, 56, 65, 67, 67, 70, 71, 76, 76, 88, 93, 96, 105, 105, 155, 158, 172, 173, 179, 221, 223, 225, 226, 235, 274, 283, 331, 335, 336, 337, 337, 413, 423, 426, 452, 455, 460, 472, 489, 489, 511, 585, 596], "highest_polar_longitudinal_frequency_cm-1": 598}, "structure": {"cell": {"a": 16.563, "b": 6.104, "c": 4.615}, "sites": [["Tl", "4c", 0.0596, 0.25, 0.1858], ["Te", "4c", 0.3336, 0.25, 0.0358], ["F", "4c", 0.4262, 0.25, 0.7856], ["F", "8d", 0.0965, 0.5147, 0.7086], ["F", "8d", 0.1991, 0.5294, 0.2464]], "relaxed_in": "r²SCAN+rVV10", "starting_structure": "a measured one from the Crystallography Open Database"}, "ground_state": {"method": "r²SCAN+rVV10", "program": "dft", "energy_above_hull_meV_per_atom": 0, "magnetic_order": "none"}, "notes_on_the_results": {"notes": ["Light that passes straight through the layers has indices of 1.651 and 1.715, which differ by 0.064.", "For a field straight across the layers the static permittivity is 8.12. Of the 7.16 that the ions add to the mean permittivity, 2.34 comes from the vibration at 59 cm⁻¹ (kinetic energy 51% Tl, 28% F and 21% Te), 1.27 from that at 52 cm⁻¹ (52% Tl, 29% Te and 19% F) and 0.58 from that at 64 cm⁻¹ (39% F, 32% Te and 29% Tl). The lowest vibration that adds 0.1 or more is at 27 cm⁻¹ (81% Tl), and adds 0.17. The polar vibrations' mean frequency, weighted by what each adds and taken over inverse squares, is 65 cm⁻¹.", "The lowest optical vibration's kinetic energy is 46% Tl, 31% Te and 23% F, and the highest one's 87% F and 13% Te.", "The structure's symmetry forbids piezoelectricity.", "The remaining notes are on the crystal's structure and ground state.", "Its volume ends 7% smaller than in the measured structure from which it began. The calculation leaves out thermal and zero-point expansion."]}, "run_times": {"this_property": ["r²SCAN+rVV10 finite-difference Γ-point phonons with their ground state (28 atoms, 24 k-points): 2.5 min on 16 vCPUs (AMD EPYC).", "r²SCAN DFPT permittivity and Born charges with their ground state (28 atoms, 24 k-points, further k-points of its own for the field's response): 26 s on 16 vCPUs (AMD EPYC).", "Together these used 46 vCPU-minutes."]}}